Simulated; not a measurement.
{"formula": "HoCu4Ag", "space_group": "F-43m", "property": "phonon-limited electrical resistivity", "method": {"name": "Harmonic phonons and their coupling to the electrons by linear response in r²SCAN, without spin–orbit coupling, and then the Boltzmann equation, whose result our own script scales to the converged plasma energy", "program": "our DFT code", "known_error": "In our tests it gave 0.35 to 1.6 times the measured resistivities of 37 compounds, and typically 0.85 times, but no crystal in those tests has 4f moments."}, "notes": ["The mesh of phonons stands for a supercell 12 Å wide. The electrons' smearing of 0.4 eV, with which the phonons were calculated, can hide a weak charge-density wave. For the sums over the Fermi surface, the phonons and their coupling were interpolated onto a much denser mesh.", "The wire is a square one along an edge of the cubic cell, whose walls scatter every electron diffusely. Wires in other directions may differ: in our two tests on cubic metals, they gave up to 7% more in NiAl, and about twice as much in ReO₃.", "The 4f moments of Ho, which would scatter the carriers too, are left out.", "In our tests on 20 superconductors, λ in r²SCAN was typically 1.5 times the value inferred from experiment.", "The remaining notes are on the crystal's structure and ground state.", "Ho is calculated as trivalent, with its 4f electrons held in the core, so their moment and levels are left out. Its PAW file is pslibrary's, regenerated with an added f projector that was set by agreement with VASP."], "values": {"resistivity_300K_microohm_cm": 28, "resistivity_rise_300K_percent_per_K": 0.36, "resistivity_77K_microohm_cm": 4.7, "resistivity_of_8nm_wire_along_best_of_three_axes_300K_microohm_cm": 48, "current_weighted_mean_free_path_300K_nm": 7.1, "drude_lifetime_300K_fs": 14, "electronic_thermal_conductivity_by_wiedemann_franz_300K_W_per_m_K": 27, "plasma_energy_eV": 3.5, "root_mean_square_fermi_speed_1e6_m_per_s": 0.34, "states_of_both_spins_at_fermi_level_per_eV_per_atom": 0.59, "electron_phonon_coupling_lambda": 0.32, "transport_electron_phonon_coupling": 0.33, "phonon_energy_below_which_half_of_the_transport_coupling_lies_meV": 15, "phonon_energy_below_which_half_of_the_resistivity_at_77K_lies_meV": 14}, "structure": {"cell": {"a": 7.054}, "sites": [["Ho", "4a", 0, 0, 0], ["Cu", "16e", 0.624, 0.624, 0.624], ["Ag", "4c", 0.25, 0.25, 0.25]], "relaxed_in": "r²SCAN", "starting_structure": "a calculated one from the Materials Project"}, "ground_state": {"method": "r²SCAN", "program": "our DFT code", "energy_above_hull_meV_per_atom": 0, "magnetic_order_without_4f_moments": "none"}, "notes_on_the_results": {"notes": ["In μΩ cm, the resistivity is 1207 times the transport coupling, λ_tr, over the square of the plasma energy in eV, times 0.97 for how fully 300 K excites the phonons, and times 0.87 for the rest: the current favours the states that scatter least, and the bands change within kT of the Fermi level. The rise with temperature and the value at 77 K are by Ziman's formula, which at 77 K lay 10 to 80% above the full Boltzmann equation in our tests.", "The mean free path isn't scaled to the converged plasma energy, and its convergence with the mesh for the Fermi surface wasn't checked. With an eighth of the points on the mesh for the Fermi surface, the resistivity comes out 1% lower, and the wire's differs by under 1%. The full mesh's density of states is within 3% of the converged one. The phonons' own mesh wasn't refined. At q = (0.5, 0.5, 0.5) in the reciprocal axes of the cell that is given, where a distortion would double the primitive cell, the phonons are merely interpolated, so an instability there could be missed."]}, "run_times": {"this_property": ["Our DFT code, r²SCAN single point, 2 runs (6 atoms): 9 s (5×5×5 k-mesh) and 17 s (1,024 k-points) on 4 vCPUs (Intel Xeon).", "Our DFT code, r²SCAN relaxation (6 atoms, 432 k-points, 2 steps): 13 s on 4 vCPUs (Intel Xeon).", "Our DFT code, r²SCAN DFPT electron–phonon coupling with its ground state, Boltzmann resistivity and Eliashberg equations (6 atoms, 432 k-points, 16-point q-mesh, 8,192-point fine k- and q-mesh): 25 min on 16 vCPUs (Intel Xeon).", "Together these used 6.8 vCPU-hours."]}}